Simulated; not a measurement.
{"formula": "Tl4ICl3", "space_group": "Cmmm", "property": "band gap", "method": {"name": "HSE06, without phonons or spin–orbit coupling, but for the values that name the coupling", "program": "dft", "known_error": "In our tests on ten halides of Tl or Pb, HSE06 without spin–orbit coupling missed the measured gap by 0.3 eV on average, either way."}, "notes": ["The change that spin–orbit coupling makes to the gap is from HSE06 made self-consistent with it.", "In our tests on five halides of Tl or Pb, HSE06's gap with the coupling was 0.4 to 1.0 eV narrower than the measured one.", "Coordinates of k are in the reciprocal axes of the conventional cell."], "structure": {"cell": {"a": 9.13, "b": 13.045, "c": 4.651}, "sites": [["Tl", "4g", 0.229, 0, 0], ["Tl", "4j", 0, 0.2402, 0.5], ["I", "2c", 0.5, 0, 0.5], ["Cl", "2d", 0, 0, 0.5], ["Cl", "4e", 0.25, 0.25, 0]], "relaxed_in": "r²SCAN+rVV10", "starting_structure": "a calculated one from the Alexandria database"}, "values": {"band_gap_eV": 2.58, "gap_type": "direct", "valence_top_at": "Γ", "conduction_bottom_at": "Γ", "least_direct_gap_eV": 2.58, "band_gap_with_spin_orbit_eV": 2.29, "least_direct_gap_with_spin_orbit_eV": 2.29}, "ground_state": {"method": "r²SCAN+rVV10", "program": "dft", "energy_above_hull_meV_per_atom": 50, "band_gap_eV": 2.12, "band_gap_with_spin_orbit_eV": 1.85, "magnetic_order": "none"}, "notes_on_the_results": {"notes": ["The conduction bands are as low at the zone-boundary point k = (0, 1, 0.5), to within 0.01 eV."]}, "run_times": {"this_property": ["HSE06 single point with band energies (8 atoms, 45 k-points, bands at 3 k-points): 17 s on 16 vCPUs (Intel Xeon).", "HSE06 single point (8 atoms, 16 k-points): 10 s on 16 vCPUs (Intel Xeon).", "HSE06+SOC single point (8 atoms, 16 k-points): 61 s on 16 vCPUs (Intel Xeon).", "Together these used 23 vCPU-minutes."]}}